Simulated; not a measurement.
{"formula": "MnCoSb2", "space_group": "Pmma", "property": "relaxed structure and formation energy", "method": {"name": "r²SCAN", "program": "dft", "known_error": "On magnetic metals in our tests, it missed measured formation enthalpies by 0.08 eV per atom and volumes by 2% on average. Its competing phases and elements may have used any of our builds. Put on one zero, their energies agreed within 0.13 meV per atom in nine of ten, but about one magnetic run in fifty ended in another state."}, "notes": ["A learned potential took the relaxation's first steps, and DFT finished it. No distortion of lower symmetry was looked for, except any that an order of spins or orbitals brings, so the crystal may be unstable against one.", "The values with spin–orbit coupling rest on a further run, with no atom moved and the spins started along c. All the others leave it out.", "The hull is built from a list of measured and predicted phases of these elements, in the same method. Most of those were relaxed by a learned potential and then loosely by DFT, which in a few left the potential's cell as it was.", "In our tests the cohesive energies of 22 transition metals missed by 0.4 eV per atom on average, and a compound carries its elements' errors in proportion.", "The states at the Fermi level are averaged over about 0.1 eV.", "A label such as Sb1 counts that element's sites, in the structure's order.", "Our list of phases has no other structure of this formula, so none was compared.", "r²SCAN puts the magnetic metals Cr, Fe and Co too low in energy beside many of their compounds, so one that has been made can seem unstable, most of all where that element is among its competing phases. In our tests, the formation energies of CoSb, Co₂P, Zr₂Co, HfCo₂, FeGe, FeSi and Cr₃Si lay about 0.1 to 0.2 eV per atom above measured ones, but those of Pt's alloys with Cr or Fe (CrPt₃, FePt, FePt₃ and Fe₃Pt) lay about as far below.", "r²SCAN can give a metal moments that are too large, or that the real one lacks, and can choose the wrong order."], "caution": "Some of these results are doubtful; see the notes after them.", "structure": {"cell": {"a": 5.386, "b": 3.936, "c": 7.163}, "sites": [["Mn", "2a", 0, 0, 0], ["Co", "2d", 0, 0.5, 0.5], ["Sb", "2e", 0.25, 0, 0.3457], ["Sb", "2f", 0.25, 0.5, 0.8076]], "relaxed_in": "r²SCAN", "before_relaxation": {"source": "a guess, made by putting other elements into another crystal's structure, and relaxing or resizing it with learned potentials", "space_group": "Pmma", "cell": {"a": 5.49, "b": 3.99, "c": 6.989}, "sites": [["Mn", "2a", 0, 0, 0], ["Co", "2d", 0, 0.5, 0.5], ["Sb", "2e", 0.25, 0, 0.3564], ["Sb", "2f", 0.25, 0.5, 0.8092]]}}, "values": {"formation_energy_eV_per_atom": -0.076, "energy_above_hull_meV_per_atom": 106, "cohesive_energy_eV_per_atom": 3.34, "band_gap_eV": 0.0, "states_at_fermi_level_per_eV_per_atom": 0.47, "unenhanced_sommerfeld_coefficient_mJ_per_K2_per_mol_of_atoms": 1.12, "density_g_per_cm3": 7.81, "volume_Å3_per_atom": 18.98, "magnetic_order": "antiferromagnetic", "kind_of_order_is_decided_in_this_method": true, "net_moment_μB_per_formula_unit": 0.0, "formation_energy_with_spin_orbit_eV_per_atom": -0.073, "band_gap_with_spin_orbit_eV": 0.0, "states_at_fermi_level_with_spin_orbit_per_eV_per_atom": 0.49, "dimensions_of_bonding": 3, "is_polar": false, "nearest_neighbours_Å": {"Co–Sb": 2.58, "Mn–Mn": 2.69}, "neighbours": {"Mn": "2 Mn at 2.69 Å and 6 Sb (4 at 2.75 and 2 at 2.82 Å)", "Co": "6 Sb (2 at 2.58 and 4 at 2.63 Å) and 2 Co at 2.69 Å", "Sb1": "4 Co at 2.63 Å and 2 Mn at 2.82 Å", "Sb2": "2 Co at 2.58 Å and 4 Mn at 2.75 Å"}, "shortest_distances_of_other_pairs_Å": {"Sb–Sb": 3.48}, "lowest_mixture_of_other_formulas": [{"formula": "MnCoSb", "space_group": "Fm-3m", "share_of_atoms": 0.5, "formation_energy_eV_per_atom": -0.191, "structure_is_from": "the Materials Project"}, {"formula": "CoSb3", "space_group": "Im-3", "share_of_atoms": 0.333, "formation_energy_eV_per_atom": -0.142, "structure_is_from": "the Materials Project"}, {"formula": "MnSb", "space_group": "P6_3/mmc", "share_of_atoms": 0.167, "formation_energy_eV_per_atom": -0.235, "structure_is_from": "the Materials Project"}], "energy_above_that_mixture_meV_per_atom": 106}, "notes_on_the_results": {"notes": ["The formation energy is relative to antiferromagnetic δ-Mn (lower in r²SCAN than its usual form), ferromagnetic fcc Co (lower in r²SCAN than its usual form) and rhombohedral Sb.", "The relaxed crystal is itself among the listed phases, one built by analogy with a form of MnCoP₂.", "Against the structure on which the magnetic orders were first compared, the lowest one's relaxation strains the crystal by up to 2.2% and shifts atoms by up to 0.06 Å."]}, "run_times": {"relaxation_and_ground_state": ["The learned potential PET-OMat, first guess at the structure, which DFT may not use (8 atoms): 8 s on 4 vCPUs (AMD EPYC).", "r²SCAN single point, 8 runs (8 atoms, spin-polarised): from 11 s (72 k-points) to 23 s (300 k-points, light settings) on 4 vCPUs (AMD EPYC), summing to 2.2 min.", "r²SCAN single point, 24 runs (spin-polarised): from 9 s (8 atoms, 280 k-points, light settings) to 22 s (8 atoms, 600 k-points) on 16 vCPUs (AMD EPYC), summing to 6.0 min.", "r²SCAN relaxation, 4 runs (spin-polarised): from 17 s (8 atoms, 240 k-points, 6 steps) to 38 s (16 atoms, 120 k-points, 8 steps) on 16 vCPUs (AMD EPYC), summing to 1.8 min.", "r²SCAN single point with band energies (8 atoms, 600 k-points, bands at 420 k-points, spin-polarised): 27 s on 16 vCPUs (AMD EPYC).", "r²SCAN single point with density of states (8 atoms, 128 k-points, 1,024-point k-mesh for the density of states, spin-polarised): 16 s on 16 vCPUs (AMD EPYC).", "r²SCAN+SOC single point with density of states (8 atoms, 128 k-points, 1,024-point k-mesh for the density of states): 30 s on 16 vCPUs (AMD EPYC).", "Together these used 2.6 vCPU-hours."]}}